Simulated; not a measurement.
{"formula": "CuCrTiS4", "space_group": "Cm", "property": "magnetic ordering temperature, exchange couplings and magnons", "method": {"name": "r²SCAN fit to collinear orders' energies, with a classical Monte Carlo", "program": "The DFT code and UppASD 6.0.2", "known_error": "On insulators in our tests, it came within a quarter of the measured ordering temperature for 8 of 17, and was mostly too high."}, "notes": ["The couplings are from the energies of collinear orders, with the relaxed crystal held. 18 runs were made, in cells of up to 28 atoms. The k-meshes have 48 to 120 points.", "The magnons are from linear spin-wave theory without anisotropy.", "The Curie–Weiss temperature is much rougher than an ordering temperature, and can have the wrong sign where couplings compete.", "A coupling's neighbours are the number of such pairs that an atom of its first site has, on average.", "With the same couplings, quantum spins S would have mean-field and Curie–Weiss temperatures (S + 1)/S times as large as these classical ones.", "For Cr, Mn, Fe and Ni, r²SCAN's couplings are about 1.2 to 2.2 times too strong (judging by Alaei et al., arXiv:2504.15764). Classical spins order too low, which partly hides that in the temperature.", "The remaining notes are on the crystal's structure and ground state.", "r²SCAN can choose the wrong magnetic order, or give one to a crystal that really has none."], "caution": "Some of these results are doubtful; see the notes after them.", "values": {"neel_temperature_K": 24, "mean_field_temperature_K": 43, "curie_weiss_temperature_K": 11, "model_keeps_the_order": true, "magnon_bandwidth_meV": 16, "fastest_magnon_speed_km_per_s": 2.2, "slowest_magnon_speed_km_per_s": 1.4, "mean_spins_with_what_they_induce_μB": {"Cr": 3.0}, "chief_couplings": [{"pair": "Cr–Cr", "distance_Å": 3.46, "neighbours": 2, "spins": "parallel", "J_meV": 4.84}, {"pair": "Cr–Cr", "distance_Å": 5.94, "neighbours": 2, "spins": "opposed", "J_meV": 0.97}, {"pair": "Cr–Cr", "distance_Å": 6.7, "neighbours": 4, "spins": "opposed", "J_meV": -0.47}, {"pair": "Cr–Cr", "distance_Å": 6.87, "neighbours": 4, "spins": "opposed", "J_meV": -1.06}, {"pair": "Cr–Cr", "distance_Å": 6.92, "neighbours": 2, "spins": "parallel", "J_meV": -1.35}]}, "measured": ["Measured on CuCrTiS4 (spinel, Fd-3m): Curie-Weiss temperature 4 K.", "Measured on CuCrTiS4 (spinel, Fd-3m): Curie-Weiss temperature 0 K."], "structure": {"cell": {"a": 12.937, "b": 3.458, "c": 5.938, "beta": 117.42}, "sites": [["Cu", "2a", 0, 0, 0], ["Cr", "2a", 0.2571, 0, 0.2693], ["Ti", "2a", 0.7455, 0, 0.7231], ["S", "2a", 0.1238, 0, 0.4528], ["S", "2a", 0.367, 0, 0.0349], ["S", "2a", 0.6376, 0, 0.9796], ["S", "2a", 0.8772, 0, 0.548]], "relaxed_in": "r²SCAN", "starting_structure": "a calculated one from the Alexandria database"}, "ground_state": {"method": "r²SCAN", "program": "dft", "energy_above_hull_meV_per_atom": 80, "magnetic_order": "antiferromagnetic"}, "notes_on_the_results": {"notes": ["They are fitted to E = −Σ J e·e over pairs of unit vectors, so a positive J favours parallel spins. There are 6 couplings, out to 6.9 Å, which take in those of longer bonds. Of the couplings, 1 is too small to tell from none, and taken as none. The fit misses the energies by 0.29 meV per spin, where those energies span 15 meV per spin. So large a misfit could hide weak couplings that matter, so the results are rough.", "All of one atom's couplings add up to: Cr +11.2 meV. In such a sum each counts as positive where it favours this order. In the model, parallel spins lie 4.2 meV per spin above this order, with the structure held.", "In the model this order is stable against every small turn, so no spiral, canting or other order lies lower.", "The remaining notes are on the crystal's structure and ground state.", "The crystal lies 80 meV per atom above another structure of this formula, one from the Materials Project in space group Imma.", "Calculated moments can open a gap as narrow as this crystal's in one that is really a metal, as r²SCAN's do in TaSe₂, though a real gap may also be wider."]}, "run_times": {"this_property": ["r²SCAN single point, 18 runs (spin-polarised): from 16 s (14 atoms, 84 k-points) to 85 s (28 atoms, 48 k-points) on 16 vCPUs (Intel Xeon), summing to 11 min.", "UppASD, classical Heisenberg Monte Carlo temperature scan with the model's ground state and spin waves (2 spins and 14 couplings per cell, supercells of some thousands of spins): 27 s on 16 vCPUs (Intel Xeon).", "Together these used 3.0 vCPU-hours."]}}